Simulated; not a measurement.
{"formula": "SrY2Te4", "space_group": "Pnma", "property": "refractive index and optical absorption", "method": {"name": "r²SCAN+rVV10 by independent particles, moved to HSE06's gap, without excitons, local fields, phonons or spin–orbit coupling", "program": "dft", "known_error": "In our tests on 54 crystals with direct gaps over 1.2 eV, it missed the refractive index measured below the gap by 3% on average, while Abbe numbers were about a quarter too high, and absorption near the edge was often only half the measured."}, "notes": ["If p, d or f levels of Te form a band edge, spin–orbit coupling mixes them, which can brighten a weak or forbidden transition, though not one that parity forbids, and can shrink the spread between polarisations.", "The onsets share the error of HSE06's gap. In our tests on 150 semiconductors to which it gave 1 to 4 eV, HSE06 missed the measured gap by 0.3 eV on average, and was up to about 1 eV too narrow in ionic ones.", "The remaining notes are on the crystal's structure and ground state.", "Without spin–orbit coupling, a narrow gap in r²SCAN+rVV10 of a compound of Sb, Te, Hg or Tl can be too wide as well as too narrow.", "With spin–orbit coupling a gap in r²SCAN+rVV10 is usually too narrow, so it needn't be nearer the real one than the gap without."], "caution": "Some of these results are doubtful; see the notes after them.", "values": {"refractive_index_at_long_wavelengths": 2.76, "electronic_permittivity": 7.6, "refractive_index_at_589_nm": 3.2, "refractive_index_at_589_nm_by_polarisation": {"along a": 3.11, "along b": 3.27, "along c": 3.21}, "birefringence_at_long_wavelengths": 0.049, "birefringence_at_589_nm": 0.152, "abbe_number": null, "onset_of_direct_absorption_at_1_per_μm_eV": 2.14, "onset_above_band_gap_eV": 0.69, "onset_of_direct_absorption_at_10_per_μm_eV": 2.66, "direct_absorption_at_589_nm_per_μm": 0.89, "efficiency_of_an_ideal_solar_cell_0.5_μm_thick_by_direct_absorption_percent": 15.0}, "structure": {"cell": {"a": 13.608, "b": 4.398, "c": 15.959}, "sites": [["Sr", "4c", 0.2405, 0.25, 0.1701], ["Y", "4c", 0.0569, 0.25, 0.3883], ["Y", "4c", 0.0869, 0.25, 0.9063], ["Te", "4c", 0.0957, 0.25, 0.5763], ["Te", "4c", 0.2971, 0.25, 0.8305], ["Te", "4c", 0.371, 0.25, 0.5363], ["Te", "4c", 0.4677, 0.25, 0.2853]], "relaxed_in": "r²SCAN+rVV10", "starting_structure": "a calculated one from the Alexandria database"}, "ground_state": {"method": "r²SCAN+rVV10", "program": "dft", "energy_above_hull_meV_per_atom": 0, "magnetic_order": "none"}, "notes_on_the_results": {"notes": ["Every transition is moved up by 0.32 eV, which makes the least direct gap 1.45 eV, as in HSE06. That is also its band gap.", "The transition across r²SCAN+rVV10's least direct gap, at Γ, is forbidden or nearly so: its Kane energy 2|p|²/m is under 0.01 eV. The first transition at that point whose mean Kane energy is 1 eV or more lies 0.86 eV higher.", "Direct absorption that is under 1 per μm, but can still matter in a thick piece, begins at the least direct gap of 1.45 eV.", "Some polarisation reaches 1 per μm at 1.94 eV, and at 2.20 eV all of them do, a spread of 0.26 eV. By axis, it is first reached at 2.14 eV along a, 2.20 eV along b and 1.94 eV along c. In between, the strongest absorption falls back to 1.2 per μm, at 2.04 eV.", "Up to 8 eV, the mean ε₂, smoothed by 0.1 eV, has peaks of 12 at 3.2 eV and 9.4 at 5.6 eV.", "Light of 589 nm lies above the direct gap, so the index there is the real part of a complex one, which we haven't tested and which can change fast with the wavelength. The mean index rises by 0.4832 from 656 to 486 nm, for an Abbe number of 4.6, which doesn't count, since the crystal absorbs at or near those wavelengths.", "Sunlight (AM1.5G) offers 30.9 mA/cm² above the band gap of 1.45 eV, of which a film 500 nm thick on a mirror, with no reflection at its front, absorbs 14.4. With only the radiative loss of a perfect absorber with that gap, a film's efficiency would be 15.0%.", "Spin–orbit coupling, which is left out, narrows the least direct gap by 0.21 eV, and may move the onsets by as much. The absorption at 589 nm could then be much stronger.", "The remaining notes are on the crystal's structure and ground state.", "The ground state's band edges weren't searched for again with spin–orbit coupling, so its gap with that may be too wide."]}, "run_times": {"this_property": ["HSE06 single point with band energies (28 atoms, 6 k-points, bands at 6 k-points): 44 s on 32 vCPUs (AMD EPYC).", "r²SCAN+rVV10 single point with independent-particle optics (28 atoms, 20 k-points, 10-point k-mesh for the optics, 415 bands, k·p interpolation between the k-points): 2.1 min on 16 vCPUs (AMD EPYC).", "r²SCAN+rVV10 single point with independent-particle optics (28 atoms, 20 k-points, 1 k-point for the optics, 106 empty bands): 41 s on 16 vCPUs (AMD EPYC).", "Together these used 68 vCPU-minutes."]}}